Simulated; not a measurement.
{"formula": "BaMn2As2", "space_group": "I4/mmm", "property": "relaxed structure and ground state", "method": {"name": "optB88-vdW", "program": "VASP 6.6.1", "in_general": "The crystal is relaxed with density functional theory in VASP, a plane-wave PAW code, using optB88-vdW, a nonlocal van der Waals functional, with spin. DFT starts from a learned potential's guess (PET-MAD or PET-OMat) where that lies near the starting structure, and from the starting structure too where the guess goes far. A few collinear magnetic orders are tried wherever a moment survives, and the relaxation keeps the starting symmetry unless such an order lowers it. All this is at 0 K, for perfectly ordered crystals, without zero-point energy, spin–orbit coupling or a Hubbard U. VASP gives the energies, forces and stresses, and our own optimiser moves the atoms and the cell, with the stress corrected for the finite cutoff.", "caveats": ["This functional's exchange is a GGA's, which makes a magnetic insulator's gap far too narrow, or closes it. In our test rev-vdW-DF2 gave NiCl₂ 1.0 eV, where HSE06 gave 4.2."]}, "notes": ["This functional's exchange is a GGA's, which makes a magnetic insulator's gap far too narrow, or closes it. In our test rev-vdW-DF2 gave NiCl₂ 1.0 eV, where HSE06 gave 4.2."], "values": {"volume_Å3_per_atom": 22.16, "density_g_per_cm3": 5.95, "formation_energy_eV_per_atom": -0.72, "band_gap_eV": 0.11, "least_direct_gap_eV": 0.26, "magnetic_order": "antiferromagnetic", "net_spin_moment_μB_per_formula_unit": 0.0, "largest_atomic_spin_moment_μB": 3.34}, "structure": {"cell": {"a": 4.083, "c": 13.294}, "sites": [["Ba", "2a", 0, 0, 0], ["Mn", "4d", 0, 0.5, 0.25], ["As", "4e", 0, 0, 0.3583]], "relaxed_in": "optB88-vdW", "starting_structure": "a calculated one from the Materials Project", "before_relaxation": {"space_group": "I4/mmm", "cell": {"a": 4.264, "c": 13.381}, "sites": [["Ba", "2a", 0, 0, 0], ["Mn", "4d", 0, 0.5, 0.25], ["As", "4e", 0, 0, 0.3619]]}}, "notes_on_the_results": {"notes": ["Relaxed BaMn₂As₂: space group I4/mmm, 5 atoms in the primitive cell, 22.16 Å³ per atom, 5.95 g/cm³", "Neighbours: Ba has 8 As at 3.45 Å [BaAs₈ cube]. Mn has 4 As at 2.50 Å and 4 Mn at 2.89 Å [MnAs₄ tetrahedron]. As has 4 Mn at 2.50 Å and 4 Ba at 3.45 Å. The shortest Ba–Mn distance is 3.90 Å.", "DFT ends in this structure both from the starting structure and from a learned potential's guess.", "Formation energy: −0.720 eV per atom, from bcc Ba (space group Im-3m), antiferromagnetic γ-Mn (space group I4/mmm, not its usual form) and grey As (space group R-3m).", "Magnetism: antiferromagnetic, with no net moment. Spins are opposed in all of the Mn–Mn pairs at 2.89 Å and in none at 4.08 Å. The spins form alternating (101) layers, 2.0 Å apart. The moments within atomic spheres, whose radii are about 0.4 of each atom's shortest bond and so grow with it, are Mn ±3.34 μB.", "This is the lowest state found from 22 collinear starts. On one structure close to the final one, rougher runs with fewer k-points give the states these energies in meV per Mn, by the share of Mn–Mn pairs that are opposed: this order (all at 2.89 Å and all at 6.65 Å), −375; all at 2.89 Å and none at 6.65 Å, −353; half at 2.89 Å and none at 6.65 Å, −213; half at 2.89 Å and half at 6.65 Å, −183; parallel, 0. With each relaxed and with the full k-points, this state lies 249 meV per Mn below parallel spins. The list leaves out further states, from +3.0 up.", "Band gap (optB88-vdW): 0.11 eV, indirect, from Γ to a point near k = (0, 0, 0.53). At their nearest, the two edges' k-points lie 0.25 Å⁻¹ apart. The least direct gap is 0.26 eV, at a point near k = (0, 0, 0.6). Here k is in the reciprocal axes of the conventional cell."]}, "run_times": {"this_calculation": ["VASP, optB88-vdW single point, 31 runs: from 37 s (5 atoms, 36 k-points, spin-polarised, light settings) to 4.0 min (10 atoms, 144 k-points, spin-polarised, light settings) on 16 vCPUs, summing to 51 min.", "VASP, optB88-vdW single point, 3 runs (20 atoms, spin-polarised): from 3.5 min (64 k-points, light settings) to 6.6 min (100 k-points) on 32 vCPUs, summing to 16 min.", "The learned potential PET-OMat, finite-difference Hessian to precondition DFT's relaxation, 7 runs: from 7 s to 15 s (both of those: 5 atoms) on 4 vCPUs (Intel Xeon), summing to 73 s.", "VASP, optB88-vdW relaxation, 6 runs (5 atoms, spin-polarised): from 2.6 min (72 k-points, 4 steps) to 8.0 min (200 k-points, 5 steps) on 16 vCPUs, summing to 31 min.", "VASP, optB88-vdW relaxation (20 atoms, 64 k-points, spin-polarised, 5 steps): 30 min on 32 vCPUs (AMD EPYC).", "VASP, optB88-vdW single point with band energies (5 atoms, 400 k-points, bands at 148 k-points, spin-polarised): 3.0 min on 16 vCPUs (Intel Xeon).", "Together these used 48 vCPU-hours."]}}